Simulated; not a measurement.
{"film": "amorphous In–Ga–Zn oxide (In:Ga:Zn = 5:1:6)", "defect": "one added H", "method": "Plane-wave PAW DFT in VASP 6.6.1, with the potentials In_d, Ga_d_GW, Zn, O and H, at 450 eV, in a periodic amorphous cell of about 72 metal atoms, made self-consistent at the one k-point (¼, ¼, ¼). Each run begins with a rough one in PBEsol, which in a charged cell gives a BRMIX warning, as it starts from neutral atoms. Every run is a single point at a structure that r²SCAN relaxed in our DFT code, in a cell that a learned potential had quenched. A defect's structure is a minimum from a search about one site. It needn't be the lowest there, nor its charge the stable one. The cell has one defect for about 100 O, and a uniform background cancels any charge. Its O are matched to the perfect film's by the least movement, which also names any vacant site, and a distance from the defect is from the nearest of that site and its H. r²SCAN and LAK are meta-GGAs, and HSE06 is a screened hybrid. A shift is a core electron's binding energy, as XPS sees it, less its element's mean in the perfect cell. An initial-state shift has no hole, and is that of the depth of r²SCAN's 1s level, for the metals too. A shift with the hole comes from the cost in total energy of taking an electron from one atom's O 1s, In 3d, Ga 2p or Zn 2p shell and out of the cell, while the valence electrons relax, without spin, and the atoms and the other core electrons are held. That cost less the 1s level's depth is set against its mean over eight O, or two atoms of that metal, drawn at random from the perfect cell, and the difference is added to the initial-state shift. A defect's cell is aligned with the perfect one on the levels of the half of the atoms that lie furthest from the defect. The atoms described are any hydroxyl's O, the nearest metal to any H on metal and, where electrons are trapped, the nearby metal or pair of metals whose spheres gain most s electrons in r²SCAN. Beside an H, those must also match the metals that hold the electrons in our DFT code. If that leaves no O or no metal, the most changed one is added, which is that within 4 Å whose 1s level the defect moves most, up or down. In, Ga and Zn count as bonded to O within 2.65, 2.35 and 2.5 Å, and to H within 2.45, 2.2 and 2.25, and H to O within 1.3.", "film's_making": "The film is modelled by 7 cubic, periodic and stoichiometric cells of 162 atoms, with no surface and no hydrogen of their own. A learned potential cooled each from a melt, at 10 K/ps from 1,900 to 700 K, at no pressure. 1 more of this film's cells was dropped for beginning to crystallise. r²SCAN relaxed the cells to zero pressure, though a cube keeps a shear stress of about 1 GPa, and aged them: it put a vacancy (neutral, and +2) or a proton at each O, or a hydride beside each metal atom, relaxed, undid that and relaxed again, and kept any form that was over 0.04 eV lower with no O–O or metal–metal bond. A wider search can still find lower ones. A sputtered or ALD film isn't made so, and its structure may differ.", "known_errors": "An initial-state shift can have the wrong sign beside a defect: in our first 450 or so defects, r²SCAN's hole added 0.4 to 1.0 eV at a hydroxyl, and took 0.3 to 1.0 eV from a metal with trapped electrons, 0.2 ± 0.1 from a hydride's metal and 0.1 ± 0.2 from an O beside a vacancy. Beside a charged defect that was alone, with no free carriers, the shifts would be roughly 0.2 eV higher for each positive charge and lower for each negative one, which can be 100% of them, and that isn't added. The few drawn atoms leave the zero of the shifts with a hole unsure by about 0.04 eV, or 8% of a shift of 0.5 eV. In five defects' cells, a cutoff of 600 eV or four k-points moved r²SCAN's shifts by at most 0.01 eV, or 2% of their mean size. Between gases, such shifts were within about 5% of those of PySCF with all electrons, though each metal had only two or three gases. No larger cell was tried, and no second code has repeated a film.", "lab_check": "Against hydroxyls' measured O 1s shifts in eight crystalline hydroxides and oxyhydroxides, r²SCAN's were 14% (0.16 eV) off on average, mostly too small, which passes our bar of 25%. LAK's and HSE06's were 12% off. In amorphous InGaZnO₄, ZnGa₂O₄ and ZnAl₂O₄, seven separations of O 1s from a metal's line, less the same in that metal's own oxide, were 92% (0.23 eV) off in r²SCAN, which misses that bar, though the sources themselves scatter by 0.1 to 0.3 eV. The shifts of metal–metal bonds in GaSe and InSe had the right sign and were 33% too small, but are too few for a test. No shift at a vacancy or a hydride was checked.", "series": "XPS shifts: added H atoms in amorphous In–Ga–Zn oxide (In:Ga:Zn = 5:1:6)", "cell": {"name": "cell 7, site 139", "atoms_with_no_defect": "In30 Ga6 Zn36 O90", "side_Å": 12.73, "film's_density_g/cm³": 6.14}, "charge": "+1", "hydrogen_is": "a hydroxyl", "atoms_within_4_Å_of_the_defect_or_described_below,_by_their_numbers_in_this_cell,_xyz_in_Å": "H 162: 0.00 0.00 0.00; O 155: 0.54 0.72 0.50; O 107: -0.87 -0.99 -0.73; In 2: -1.29 1.40 1.49; O 103: 1.84 -1.64 0.17; Zn 67: 0.13 -0.76 -2.42; O 143: -0.69 -0.59 2.41; In 13: 1.37 -0.61 2.13; In 24: 2.58 0.52 -0.46; O 130: 1.62 0.45 -2.43; In 18: 0.09 -2.96 -0.25; In 21: -2.94 -0.68 -0.93; O 138: -1.23 3.01 0.02; O 149: -3.13 0.77 0.73; O 139: 1.99 2.66 -0.70; Zn 61: -2.03 -2.07 1.77; Ga 30: 1.23 2.32 -2.39; O 111: 3.18 0.65 1.51; O 145: 0.55 -2.67 -2.34; Zn 50: -2.01 2.47 -1.68; O 125: -2.86 0.89 -2.34; O 95: -0.71 -3.54 1.65", "about_this_form": ["A wider search in r²SCAN has since found a lower form at this site and charge."], "atoms": [{"line": "O 1s of atom 155", "is": "a hydroxyl's O", "neighbours_(and_how_many_O_each_metal_has)": "In at 2.18 Å (5 O), In at 2.26 Å (6 O), In at 2.26 Å (6 O); H at 1.032 Å", "from_the_defect_Å": 1.03, "in_the_perfect_film": "In at 2.09 Å (5 O), Zn at 2.09 Å (5 O), In at 2.15 Å (6 O), In at 2.20 Å (6 O)", "moved_from_there_Å": 0.72, "initial-state_shift_in_r²SCAN_eV": 0.24, "of_which_the_change_from_the_perfect_film_eV": 0.9, "shift_with_the_hole_eV": {"r²SCAN": 0.79, "LAK": 0.91, "HSE06": 0.83}}, {"line": "In 3d of atom 13", "is": "the most changed metal within 4 Å", "neighbours": "O at 2.08, 2.11, 2.24, 2.26, 2.27 and 2.29 Å; nearest metal In at 3.07 Å", "from_the_defect_Å": 2.6, "in_the_perfect_film": "O at 2.08, 2.13, 2.15, 2.25, 2.25 and 2.35 Å; nearest metal Zn at 2.99 Å", "moved_from_there_Å": 0.06, "initial-state_shift_in_r²SCAN_eV": 0.3, "of_which_the_change_from_the_perfect_film_eV": 0.34, "shift_with_the_hole_eV": {"r²SCAN": 0.3, "LAK": 0.31, "HSE06": 0.31}}], "other_atoms_within_4_Å": {"columns": "the atom (and its neighbours), its distance from the defect in Å, its initial-state shift in r²SCAN, and the change in that from the perfect film, in eV", "rows": ["O 107 (In2Zn) 1.50 -0.22 0.24", "In 2 (5 O) 2.41 0.41 0.33", "O 103 (In4) 2.47 0.28 0.07", "Zn 67 (4 O) 2.53 -0.05 0.08", "O 143 (In2Zn2) 2.57 0.05 0.18", "In 24 (6 O) 2.67 0.18 0.17", "O 130 (InGaZn2) 2.96 0.74 0.04", "In 18 (6 O) 2.97 -0.18 0.01", "In 21 (6 O) 3.16 -0.41 0.09", "O 138 (InZn3) 3.25 0.15 0.06", "O 149 (In2Ga) 3.31 0.20 0.15", "O 139 (InGaZn2) 3.39 0.33 0.18", "Zn 61 (4 O) 3.40 -0.12 0.07", "Ga 30 (4 O) 3.55 0.36 0.06", "O 111 (In3Zn) 3.58 0.33 0.65", "O 145 (InZn3) 3.59 -0.20 0.03", "Zn 50 (4 O) 3.60 0.15 0.01", "O 125 (In3Zn) 3.80 -0.25 0.00", "O 95 (InZn2) 3.97 -0.05 0.09"]}, "initial-state_shifts_in_r²SCAN_of_the_cell's_89_O_other_than_a_hydroxyl's": {"mean_change_from_the_perfect_film_of_the_11_within_4_Å_eV": 0.15, "greatest_eV": {"here": 0.75, "at_the_same_sites_in_the_perfect_film": 0.75}, "number_over_+0.8_eV": {"here": 0, "at_the_same_sites_in_the_perfect_film": 0}}, "rough_addition_to_the_shifts_beside_the_defect_if_it_were_alone,_with_no_background_or_free_carriers,_as_a_point_charge_in_the_film's_calculated_static_permittivity_eV": 0.19, "mean_seconds_for_one_hole_on_16_vCPUs,_with_the_last_two_starting_from_r²SCAN's_orbitals": {"the start in PBEsol": 222, "r²SCAN": 412, "LAK": 492, "HSE06": 2456}, "run_times": ["r²SCAN ground state, with core levels and field gradients, in VASP, 2 runs (162 to 163 atoms): 569 to 623 s each on 16 vCPUs (Intel Xeon).", "single points with a core hole in r²SCAN, then LAK, then HSE06, in VASP, 2 runs (163 atoms): 2,501 to 4,665 s each on 16 vCPUs (AMD EPYC, Intel Xeon).", "LAK ground state, with core levels and field gradients, in VASP (163 atoms): 685 s on 16 vCPUs (AMD EPYC).", "HSE06 ground state, with core levels and field gradients, in VASP (163 atoms): 3,281 s on 16 vCPUs (AMD EPYC)."]}